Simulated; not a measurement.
{"formula": "LaCrAsO", "space_group": "P4/nmm", "property": "magnetic ground state among collinear orders", "method": {"name": "r²SCAN", "program": "dft", "known_error": "On metals of V to Ni other than oxides and halides in our tests, it told rightly whether a magnet has a net moment or is an antiferromagnet in 82 of 96, made strong magnets' net moments 14% too large on average, and gave moments to 13 of 22 that have no magnetic order. Its competing phases and elements may have used any of our builds. Put on one zero, their energies agreed within 0.13 meV per atom in nine of ten, but about one magnetic run in fifty ended in another state."}, "notes": ["The moments are spins alone, and a site's is that within a sphere whose radius is about 0.4 of its atom's shortest bond.", "Plain r²SCAN's moments in the antiferromagnetic metals that we tested were about right where the measured ones are large, but 1 to 2 μB too high where those are about 2 μB or less. Plain r²SCAN also gives moments, small or large, to many metals that have no magnetic order."], "caution": "Some of these results are doubtful; see the notes after them.", "values": {"magnetic_order": "antiferromagnetic", "kind_of_order_is_decided_in_this_method": true, "net_moment_μB_per_formula_unit": 0.0, "site_moments_μB": {"Cr": [3.09, -3.09]}, "list_of_orders": [{"order": "spins opposed in all of the Cr–Cr pairs at 2.91 Å and all at 8.83 Å", "energy_meV_per_magnetic_atom": -136}, {"order": "spins opposed in all of the Cr–Cr pairs at 2.91 Å and half at 8.83 Å", "energy_meV_per_magnetic_atom": -136}, {"order": "the ground state's order (spins opposed in all of the Cr–Cr pairs at 2.91 Å and none at 8.83 Å)", "energy_meV_per_magnetic_atom": -135}, {"order": "spins opposed in half of the Cr–Cr pairs at 2.91 Å and none at 8.83 Å", "energy_meV_per_magnetic_atom": -39}, {"order": "parallel spins", "energy_meV_per_magnetic_atom": 0}]}, "structure": {"origin_choice": 2, "cell": {"a": 4.075, "c": 9.104}, "sites": [["La", "2c", 0.25, 0.25, 0.3657], ["Cr", "2a", 0.75, 0.25, 0], ["As", "2c", 0.25, 0.25, 0.8348], ["O", "2b", 0.75, 0.25, 0.5]], "relaxed_in": "r²SCAN", "starting_structure": "a calculated one from the Materials Project"}, "measured": ["The measured magnetic order is antiferromagnetic, in a G-type pattern (quoted by Lin et al., Materials, 2022).", "A real order can be non-collinear, or repeat over a longer distance than any of the few arrangements that are calculated."], "ground_state": {"method": "r²SCAN", "program": "dft", "energy_above_hull_meV_per_atom": 0}, "notes_on_the_results": {"notes": ["By their coarse meshes of k-points, the list's energies can be several meV off.", "The crystal's relaxation began in space group P2_1/m with 8 atoms in the primitive cell, and ended within 0.03 Å of the higher symmetry of space group P4/nmm.", "Spins are opposed in all of the Cr–Cr pairs at 2.88 Å and in none at 4.07 Å. The spins form alternating (010) layers, 2.0 Å apart.", "This is the lowest state found from 11 collinear starts. The list's distances and energies, per Cr, are from rougher runs with fewer k-points, on the structure relaxed from parallel spins. With the two compared states relaxed and with the full k-points, this state lies 170 meV per Cr below parallel spins. The order that is lowest in the list ends 0.3 meV per Cr above this one. The list leaves out further states, from −38 up."]}}